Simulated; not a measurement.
{"formula": "Sb5O7I", "space_group": "P2_1/c", "property": "relaxed structure and ground state", "method": {"name": "r²SCAN0", "program": "dft", "in_general": "The crystal is relaxed with density functional theory in a plane-wave PAW code, using r²SCAN0, a hybrid of r²SCAN with a quarter of exact exchange, with spin. DFT starts from a learned potential's guess (PET-MAD or PET-OMat) where that lies near the starting structure, and from the starting structure too where the guess goes far. A few collinear magnetic orders are tried wherever a moment survives, and the relaxation keeps the starting symmetry unless such an order lowers it. All this is at 0 K, for perfectly ordered crystals, without zero-point energy, spin–orbit coupling, a Hubbard U or long-range dispersion forces. Here r²SCAN relaxes each crystal first and searches its magnetic orders. r²SCAN0 then relaxes it again on a coarser k-mesh, and its energy is corrected to the usual mesh by the change that r²SCAN shows between the two. In HSE06, where we tested it, that leaves an error of about 2 meV per atom in an insulator, and up to 20 in a metal. Where both functionals give a crystal no moments and a gap of over 0.15 eV, and r²SCAN shows that the coarser mesh displaces its structure, that is corrected in the same way.", "caveats": ["Here k is in the reciprocal axes of the conventional cell. r²SCAN0 is meant for wide gaps. In our tests, those that it put under 5 eV were 0.8 eV too wide on average.", "Spin–orbit coupling, which is left out, may narrow this gap. In our tests on 207 iodides, pooled over methods from PBE and r²SCAN to hybrids and G₀W₀, it took 0.2 eV off the gap in the median, and up to 0.5."]}, "structure": {"cell": {"a": 6.827, "b": 12.979, "c": 13.616, "beta": 120.79}, "sites": [["Sb", "4e", 0.0469, 0.2361, 0.0954], ["Sb", "4e", 0.3246, 0.2428, 0.4343], ["Sb", "4e", 0.3236, 0.5599, 0.0791], ["Sb", "4e", 0.3339, 0.5566, 0.5767], ["Sb", "4e", 0.3517, 0.7435, 0.2634], ["O", "4e", 0.0295, 0.6182, 0.505], ["O", "4e", 0.0932, 0.67, 0.0342], ["O", "4e", 0.3381, 0.2509, 0.5867], ["O", "4e", 0.4149, 0.6646, 0.5012], ["O", "4e", 0.4557, 0.6398, 0.7147], ["O", "4e", 0.4754, 0.6248, 0.0065], ["O", "4e", 0.4945, 0.1427, 0.2811], ["I", "4e", 0.0332, 0.0051, 0.7441]], "relaxed_in": "r²SCAN0", "starting_structure": "a measured one from the Crystallography Open Database", "before_relaxation": {"space_group": "P2_1/c", "cell": {"a": 6.772, "b": 12.726, "c": 13.392, "beta": 120.1}, "sites": [["Sb", "4e", 0.0404, 0.2379, 0.0939], ["Sb", "4e", 0.3243, 0.2419, 0.4316], ["Sb", "4e", 0.3278, 0.5523, 0.0819], ["Sb", "4e", 0.3326, 0.5504, 0.5758], ["Sb", "4e", 0.3494, 0.7447, 0.2619], ["O", "4e", 0.0258, 0.6164, 0.5074], ["O", "4e", 0.0916, 0.6661, 0.0389], ["O", "4e", 0.3351, 0.2486, 0.5853], ["O", "4e", 0.4076, 0.6659, 0.4989], ["O", "4e", 0.4617, 0.6346, 0.7175], ["O", "4e", 0.4736, 0.62, 0.0048], ["O", "4e", 0.4847, 0.141, 0.2787], ["I", "4e", 0.0305, 0.0048, 0.746]]}}, "values": {"volume_Å3_per_atom": 19.93, "density_g_per_cm3": 5.43, "formation_energy_eV_per_atom": -1.289, "band_gap_eV": 4.66, "least_direct_gap_eV": 4.7, "magnetic_order": "none"}, "measured": ["Measured at an unlisted temperature: a = 6.772 Å, b = 12.726 Å, c = 13.392 Å and β = 120.10° (Krämer, Acta Crystallographica B 31, 234, 1975; COD 2106366). The relaxed volume is 3.8% larger. In the measured cell, the relaxed fractional coordinates put every atom within 0.11 Å of its measured place."], "notes_on_the_results": {"notes": ["Relaxed Sb₅O₇I: space group P2_1/c, 52 atoms in the primitive cell, 19.93 Å³ per atom, 5.43 g/cm³", "Neighbours: Sb1, Sb2, Sb3, Sb4 and Sb5 have 3 O at 1.93 to 2.06 Å [SbO₃ trigonal pyramid]. O1, O2, O4, O5, O6 and O7 have 2 Sb at 1.93 to 1.98 Å (119 to 136° apart). O3 has 3 Sb (1 at 2.03 and 2 at 2.06 Å). I has 5 O at 3.68 to 3.90 Å. The shortest Sb–Sb distance is 3.38 Å.", "The strongest bonds, judged by their lengths, form layers and single I atoms, and the shortest contact between those is O–O at 3.09 Å. That joins two of one kind of part, and not parts of different kinds.", "Formation energy: −1.289 eV per atom, from rhombohedral Sb (space group R-3m), O₂ molecules and solid I₂ (space group Cmce).", "Magnetism: no moments.", "r²SCAN had relaxed the crystal to 20.00 Å³ per atom.", "Band gap (r²SCAN0): 4.66 eV, indirect, from Γ to the zone-boundary point k = (0.5, 0, −1). The least direct gap is 4.70 eV, at the zone-boundary point k = (0.5, 0, −1). Spin–orbit coupling, which is left out, may narrow this gap. In our tests on 207 iodides, pooled over methods from PBE and r²SCAN to hybrids and G₀W₀, it took 0.2 eV off the gap in the median, and up to 0.5. On this structure r²SCAN's gap is 3.14 eV, and its least direct gap is 3.18 eV. Here k is in the reciprocal axes of the conventional cell. r²SCAN0 is meant for wide gaps. In our tests, those that it put under 5 eV were 0.8 eV too wide on average."]}, "run_times": {"this_calculation": ["The learned potential PET-MAD, first guess at the structure, which DFT may not use (52 atoms): 21 s on 4 vCPUs (AMD EPYC).", "r²SCAN single point, 2 runs (52 atoms): 18 s (12 k-points, spin-polarised) and 41 s (54 k-points) on 16 vCPUs (AMD EPYC).", "r²SCAN single point (52 atoms, 4 k-points): 58 s on 4 vCPUs (Intel Xeon).", "r²SCAN relaxation, 2 runs (52 atoms): 29 s (12 k-points, 8 steps) and 37 s (54 k-points, 2 steps) on 16 vCPUs (AMD EPYC).", "r²SCAN0 relaxation (52 atoms, 4 k-points, 9 steps): 2.0 min on 32 vCPUs (AMD EPYC).", "r²SCAN single point with band energies, 3 runs (52 atoms, 8 k-points): from 23 s (bands at 10 k-points) to 52 s (bands at 56 k-points) on 16 vCPUs (AMD EPYC), summing to 1.9 min.", "r²SCAN0 single point with band energies (52 atoms, 6 k-points, bands at 3 k-points): 2.0 min on 32 vCPUs (AMD EPYC).", "Together these used 3.3 vCPU-hours."]}}